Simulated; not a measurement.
{"formula": "NbFeSb", "space_group": "F-43m", "property": "sound speeds, the Debye temperature, and rough estimates of the thermal conductivity", "method": {"name": "Christoffel's equation for sound, starting from the crystal as relaxed in r²SCAN+D3", "program": "dft", "run_in": "r²SCAN+D3", "by_quantity": ["Debye temperature, longitudinal speed of sound, transverse speed of sound: r²SCAN+D3, from the elastic constants"], "in_general": "The elastic constants, from strained cells in the ground state's own method, give the speeds and the Debye temperature. Cahill's model gives the conductivity of a glass, and Slack's formula a rough one for the crystal, with no scattering calculated and the anharmonicity guessed from Poisson's ratio. In our test on 51 measured crystals, with r²SCAN's elastic constants, Slack's was typically off by a factor of 2.6, either way. The ground state's own program gives the stresses. Our own scripts fit the elastic constants to them, and apply the published formulas."}, "structure": {"cell": {"a": 5.897}, "sites": [["Nb", "4a", 0, 0, 0], ["Fe", "4c", 0.25, 0.25, 0.25], ["Sb", "4b", 0.5, 0.5, 0.5]], "relaxed_in": "r²SCAN+D3", "starting_structure": "a calculated one from the Materials Project"}, "values": {"longitudinal_sound_speed_of_a_polycrystal_in_km/s": 5.94, "shear_sound_speed_of_a_polycrystal_in_km/s": 3.25, "Debye_mean_of_the_sound_speeds_in_km/s": 3.6, "highest_sound_speed_in_any_direction_in_km/s": 6.36, "lowest_sound_speed_in_any_direction_in_km/s": 2.92, "acoustic_impedance_of_a_polycrystal_in_MRayl": 52.0, "Debye_temperature_from_the_elastic_constants_in_K": 417, "least_lattice_thermal_conductivity_at_300_K_by_Cahill's_model_in_W/(m_K)": 0.92, "lattice_thermal_conductivity_at_300_K_by_Slack's_formula_in_W/(m_K)": 29.6}, "notes_on_the_results": {"notes": ["Sound, from the elastic constants by the DFT code's r²SCAN+D3: in a polycrystal 5.94 km/s lengthwise and 3.25 in shear, from a bulk modulus of 185 GPa, a shear modulus of 92.7 GPa and a density of 8.76 g/cm³. Its acoustic impedance is 52.0 MRayl.", "The three waves' speeds in km/s are 6.36, 2.92 and 2.92 along a. Over all directions they range from 2.92 to 6.36.", "Debye temperature: 417 K, from a mean speed of 3.60 km/s, which is over the single crystal's directions and weights the slowest waves most.", "Cahill's model gives 0.92 W/(m K) at 300 K for the conductivity that its lattice would have as a glass, which is roughly the least that it could have.", "Slack's formula gives 30 W/(m K) at 300 K, for 3 atoms in the primitive cell and a Grüneisen parameter of 1.69, which is only guessed from Poisson's ratio, 0.29. No scattering of phonons was calculated."]}, "run_times": {"this_calculation": ["r²SCAN+D3 relaxation in a fixed cell for the elastic constants, 2 runs (3 atoms, 1,024 k-points, 3 steps): 13 to 21 s each on 4 vCPUs."]}}